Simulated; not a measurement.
{"material": "PtTe₂ on HfS₂", "family": "stacked monolayers of transition-metal dichalcogenides", "design": {"first": "HfS2", "second": "PtTe2"}, "what": "The band offsets of one monolayer on another. The barrier for an electron is the second sheet's conduction edge less the first's, and for a hole the first's valence edge less the second's. Where a sheet's two faces are of different elements, the one named last faces the other sheet. A polar sheet's free structure may be given either way up. No sheet's stability was tested. Structures are Cartesian, in Å.", "method": "Each free sheet is relaxed in r²SCAN+rVV10 within its structure type, after a rough relaxation in PBEsol. Its band edges against the vacuum are HSE06's, with r²SCAN's shift by spin–orbit coupling. A slightly strained common cell, relaxed in r²SCAN+rVV10, adds the dipole that joining makes. It stands for a twisted or incommensurate stack, on which the spacing and binding depend. The sheets' mixing of states and screening of each other are left out, as are excitons, and an alloy is one ordered cell. All is in VASP, without spin polarisation.", "check_against_measurements": {"summary": "Five measured barriers for electrons, all between dichalcogenides of Mo, W or Pt, were missed by 0.07 eV on average, and the difference between two that share a sheet by 0.13 eV, against 0.29 for predicting no change. Three are differences of excitons' energies that neglect their binding, so are probably too small (Baranowski 2017, Catanzaro 2023, Zhao 2024), one is converted from a valence offset (Li 2021, with Goryca 2019's gaps), and the only one from tunnelling spectra was missed by 0.26 eV (Zhang 2025). No polar sheet, no sheet of Zr, Hf or Pd, and no gap or binding energy was checked.", "properties": {"barrier for electrons": {"bar": "missed, with only five measured junctions and four independent changes, where it asks for six of each (their error in a change was 0.13 eV, against 0.29 for predicting none)", "least_change_taken_as_resolved": "0.3 eV"}}, "failed": {"barrier for holes": "an error in a change of 1.12 eV, against a bar of 0.35 and 1.07 for predicting no change, mostly through three doubtful measurements among nine"}}, "caution": "Some of these results are doubtful; see the notes after them.", "first": {"name": "HfS2", "formula": "HfS2", "structure_type": "octahedra, like CdI₂", "edges_against_the_facing_vacuum_eV": {"r2SCAN": {"valence": -6.692, "conduction": -5.065}, "HSE06": {"valence": -6.999, "conduction": -4.911}, "HSE06_with_spin_orbit_shift": {"valence": -6.925, "conduction": -4.918}}, "edges_in_this_cell's_zone": ["Γ", "M"], "gap_eV": 2.007, "least_direct_gap_eV": 2.883, "vacuum_rise_from_far_to_facing_side_eV": 0.0, "before_relaxing": {"symbols": ["S", "Hf", "S"], "cell": [[3.6465, 0.0, 0.0], [-1.82325, 3.157962, 0.0], [0.0, 0.0, 16.877623]], "positions": [[-0.0, 2.105308, 7.0], [0.0, 0.0, 8.438812], [1.82325, 1.052654, 9.877623]]}, "relaxed": {"symbols": ["S", "Hf", "S"], "cell": [[3.628752, 0.0, 0.0], [-1.814376, 3.142591, 0.0], [0.0, 0.0, 16.875097]], "positions": [[-0.0, 2.095061, 7.0], [-0.0, 0.0, 8.437548], [1.814376, 1.04753, 9.875097]]}}, "second": {"name": "PtTe2", "formula": "PtTe2", "structure_type": "octahedra, like CdI₂", "edges_against_the_facing_vacuum_eV": {"r2SCAN": {"valence": -4.886, "conduction": -4.085}, "HSE06": {"valence": -4.987, "conduction": -3.945}, "HSE06_with_spin_orbit_shift": {"valence": -4.587, "conduction": -3.94}}, "edges_in_this_cell's_zone": ["Γ", "0.79 Å⁻¹ from Γ"], "gap_eV": 0.646, "least_direct_gap_eV": 1.376, "vacuum_rise_from_far_to_facing_side_eV": 0.0, "before_relaxing": {"symbols": ["Te", "Pt", "Te"], "cell": [[3.9182, 0.0, 0.0], [-1.9591, 3.393261, 0.0], [0.0, 0.0, 17.092035]], "positions": [[0.0, 2.262174, 7.0], [0.0, 0.0, 8.546017], [1.9591, 1.131087, 10.092035]]}, "relaxed": {"symbols": ["Te", "Pt", "Te"], "cell": [[3.96068, 0.0, 0.0], [-1.98034, 3.43005, 0.0], [0.0, 0.0, 16.809308]], "positions": [[-0.0, 2.2867, 7.0], [-0.0, 0.0, 8.404654], [1.98034, 1.14335, 9.809308]]}}, "alignment": "type III, with the conduction edge of HfS₂ 0.06 eV below the valence edge of PtTe₂", "barriers_from_first_into_second_eV": {"electron": 0.711, "hole": -2.072}, "stack": {"principal_strains": [[-0.0185, -0.0185], [0.0196, 0.0196]], "spacing_A": 3.484, "rigid_binding_meV_per_A2": 14.78, "rise_of_second_sheet_by_the_dipole_eV": -0.266, "before_relaxing": {"symbols": ["S", "Hf", "S", "S", "Hf", "S", "S", "Hf", "S", "S", "Hf", "S", "S", "Hf", "S", "S", "Hf", "S", "S", "Hf", "S", "S", "Hf", "S", "S", "Hf", "S", "Te", "Pt", "Te", "Te", "Pt", "Te", "Te", "Pt", "Te", "Te", "Pt", "Te", "Te", "Pt", "Te", "Te", "Pt", "Te", "Te", "Pt", "Te"], "cell": [[10.684556, 0.0, 0.0], [-5.342277, 9.253097, 0.0], [0.0, 0.0, 23.176405]], "positions": [[0.0, 2.056244, 7.0], [0.0, 0.0, 8.437548], [1.780759, 1.028122, 9.875097], [-1.780759, 5.14061, 7.0], [-1.780759, 3.084366, 8.437548], [0.0, 4.112487, 9.875097], [-3.561518, 8.224975, 7.0], [-3.561518, 6.168731, 8.437548], [-1.780759, 7.196853, 9.875097], [3.561519, 2.056244, 7.0], [3.561519, 0.0, 8.437548], [5.342278, 1.028122, 9.875097], [1.78076, 5.14061, 7.0], [1.78076, 3.084366, 8.437548], [3.561519, 4.112487, 9.875097], [1e-06, 8.224975, 7.0], [0.0, 6.168731, 8.437548], [1.78076, 7.196853, 9.875097], [7.123038, 2.056244, 7.0], [7.123038, 0.0, 8.437548], [8.903797, 1.028122, 9.875097], [5.342279, 5.14061, 7.0], [5.342278, 3.084366, 8.437548], [7.123038, 4.112487, 9.875097], [3.561519, 8.224975, 7.0], [3.561519, 6.168731, 8.437548], [5.342279, 7.196853, 9.875097], [6.415461, 1.051247, 16.176405], [7.941826, 2.813742, 14.771751], [5.652278, 3.254366, 13.367097], [3.362731, 3.694989, 16.176405], [4.889096, 5.457484, 14.771751], [2.599548, 5.898107, 13.367097], [-2.74273, 8.982473, 16.176405], [4.125913, 1.491871, 14.771751], [1.836365, 1.932495, 13.367097], [0.31, 6.338731, 16.176405], [1.836366, 8.101226, 14.771751], [-0.453182, 8.541849, 13.367097], [-0.453182, 2.373118, 16.176405], [1.073183, 4.135613, 14.771751], [-1.216365, 4.576236, 13.367097], [4.125913, 7.660602, 16.176405], [0.31, 0.17, 14.771751], [8.705009, 0.610624, 13.367097], [7.178644, 5.01686, 16.176405], [-1.979547, 6.779355, 14.771751], [6.415461, 7.219978, 13.367097]]}, "relaxed": {"symbols": ["S", "Hf", "S", "S", "Hf", "S", "S", "Hf", "S", "S", "Hf", "S", "S", "Hf", "S", "S", "Hf", "S", "S", "Hf", "S", "S", "Hf", "S", "S", "Hf", "S", "Te", "Pt", "Te", "Te", "Pt", "Te", "Te", "Pt", "Te", "Te", "Pt", "Te", "Te", "Pt", "Te", "Te", "Pt", "Te", "Te", "Pt", "Te"], "cell": [[10.684556, 0.0, 0.0], [-5.342277, 9.253097, 0.0], [0.0, 0.0, 23.162236]], "positions": [[0.001207, 2.058518, 7.000474], [-0.000756, -0.000123, 8.46968], [1.780841, 1.023882, 9.932172], [-1.779734, 5.14165, 7.001189], [-1.779701, 3.084972, 8.468714], [0.003706, 4.11191, 9.938871], [-3.559677, 8.222381, 7.0], [7.12305, 6.169648, 8.467449], [-1.781466, 7.195143, 9.946324], [3.56209, 2.056167, 7.001214], [3.561522, -0.0014, 8.468437], [5.342008, 1.030055, 9.943925], [1.780388, 5.141719, 7.002096], [1.780374, 3.082798, 8.467255], [3.562051, 4.110827, 9.94478], [-0.001189, 8.223972, 7.00112], [-0.000378, 6.168851, 8.469836], [1.778691, 7.19977, 9.942165], [7.121284, 2.057332, 7.000493], [7.123315, 0.000524, 8.468172], [8.903773, 1.03057, 9.926388], [5.342004, 5.140057, 7.001881], [5.342946, 3.084074, 8.465982], [7.124216, 4.113427, 9.943151], [3.559218, 8.223133, 7.000414], [3.559674, 6.169424, 8.467481], [5.338668, 7.196403, 9.934375], [6.414807, 1.050555, 16.159301], [7.941055, 2.815007, 14.78919], [5.650902, 3.253206, 13.419088], [3.362746, 3.695535, 16.158232], [4.888801, 5.457716, 14.788435], [2.599232, 5.897559, 13.419766], [-2.74244, 8.982096, 16.160746], [4.127459, 1.491683, 14.789399], [1.836725, 1.937955, 13.426132], [0.310198, 6.339039, 16.162236], [1.835057, 8.099342, 14.791338], [-0.452708, 8.538965, 13.418476], [-0.453045, 2.373604, 16.159843], [1.072225, 4.136674, 14.790543], [-1.219424, 4.579852, 13.42117], [4.126449, 7.660475, 16.15956], [0.311424, 0.170225, 14.78991], [8.703167, 0.60675, 13.431389], [7.17952, 5.016263, 16.159529], [-1.978264, 6.779707, 14.792505], [6.422683, 7.220241, 13.423953]]}}, "notes_on_the_results": {"warnings": ["Whatever its alignment is said to be, the junction has next to no gap, by HSE06's or r²SCAN's edges or at the k-points of the strained stack. Electrons can then cross between the sheets, which the stack's coarse k-mesh counts badly, so the dipole, the barriers and the type of alignment are unreliable."]}, "run_times": ["r²SCAN+rVV10 relaxation of a free sheet in VASP, on 9×9 k-points (3 atoms): 265 s on 16 vCPUs (Intel Xeon).", "r²SCAN and HSE06 bands of a free sheet in VASP, on 18×18 k-points (3 atoms): 206 s on 16 vCPUs (Intel Xeon).", "r²SCAN bands of a free sheet with spin–orbit coupling in VASP, on 36×36 k-points (3 atoms): 525 s on 16 vCPUs (AMD EPYC).", "r²SCAN+rVV10 relaxation of a free sheet in VASP, on 8×8 k-points (3 atoms): 242 s on 16 vCPUs (AMD EPYC).", "r²SCAN and HSE06 bands of a free sheet in VASP, on 12×12 k-points (3 atoms): 158 s on 16 vCPUs (Intel Xeon).", "r²SCAN bands of a free sheet with spin–orbit coupling in VASP, on 24×24 k-points (3 atoms): 163 s on 16 vCPUs (Intel Xeon).", "r²SCAN+rVV10 search for the stack's spacing in VASP, on 2×2 k-points (48 atoms): 1,072 s on 16 vCPUs (AMD EPYC).", "r²SCAN+rVV10 relaxation of the stack in VASP, on 2×2 k-points (48 atoms): 1,773 s on 16 vCPUs (AMD EPYC).", "r²SCAN+rVV10 energy and dipole of the stack in VASP, on 2×2 k-points (48 atoms): 802 s on 16 vCPUs (AMD EPYC).", "r²SCAN+rVV10 energy and dipole of the stack's lower sheet in VASP, on 2×2 k-points (27 atoms): 666 s on 16 vCPUs (AMD EPYC).", "r²SCAN+rVV10 energy and dipole of the stack's upper sheet in VASP, on 2×2 k-points (21 atoms): 182 s on 16 vCPUs (AMD EPYC)."]}